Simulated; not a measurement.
{"formula": "TaNiCuAl", "space_group": "F-43m", "property": "orbital make-up of the electronic states", "method": {"name": "r²SCAN, with Löwdin's projections of the states", "program": "our DFT code", "known_error": "In our tests on 61 crystals, our DFT code and VASP agreed within 0.05 eV on a centre and 1 point on a share nine times in ten, but another choice of orbitals often changes a share by 10 to 60% of itself, and typically moves a centre by 0.1 eV, or by 0.3 for an early metal's d and 0.7 for a metal's p."}, "notes": ["Our DFT code projects the states on free atoms' orbitals, made orthogonal by Löwdin's method, and our own script averages over energy, so counts and shares are approximate.", "A shell's centre is the mean energy of the middle 80% of its filled states, over all its element's atoms, and its marks are the means around their 10% and 90% points. Its count includes its share of the bonds, so a formally empty shell has one too.", "Energies are from the Fermi level, and states are counted down to −12 eV, or −17 for Ta 5d and Al 3p. A shell may have gaps between its marks, so its centre is a mean and needn't be a level. Weight in a distant band can pull a mark far out, and the centre too.", "Densities of states are of both spins, and are converged to about 5%, except beside narrow peaks and in dips. Those at the Fermi level are averaged over about 0.1 eV, so beside a steep edge they take in its tail.", "The rest of the states lies in shells that aren't named, such as most elements' outer s, or in no orbital, as between the atoms. Most metals' empty p shells aren't projected on, so their neighbours' counts and shares take in part of that weight.", "These states are calculated without spin–orbit coupling, which would split Ta 5d."], "values": {"filled_shells": {"Ta 5d": {"electrons_per_atom": 4.2, "centre_eV": -3.4, "lower_mark_eV": -6.2, "upper_mark_eV": -0.9}, "Ni 3d": {"electrons_per_atom": 8.8, "centre_eV": -2.74, "lower_mark_eV": -4.2, "upper_mark_eV": -1.4}, "Cu 3d": {"electrons_per_atom": 9.6, "centre_eV": -4.34, "lower_mark_eV": -5.3, "upper_mark_eV": -2.7}, "Al 3p": {"electrons_per_atom": 2.7, "centre_eV": -4.13, "lower_mark_eV": -7.2, "upper_mark_eV": -1.3}}, "states_at_the_fermi_level_per_eV_per_atom": 0.43, "mean_states_per_eV_per_atom_in_ranges_from_the_fermi_level": {"−1.5 to 0 eV": 0.47, "−0.3 to 0 eV": 0.34, "0 to 0.3 eV": 0.5, "0 to 1.5 eV": 0.74}, "shares_at_the_fermi_level_percent": {"Ta 5d": 45, "Ni 3d": 29, "Al 3p": 10, "Cu 3d": 4, "the rest": 12}, "states_at_the_fermi_level_per_eV_per_atom_of_its_element": {"Ta 5d": 0.78, "Ni 3d": 0.51, "Cu 3d": 0.069, "Al 3p": 0.18}}, "structure": {"cell": {"a": 5.99}, "sites": [["Ta", "4a", 0, 0, 0], ["Ni", "4c", 0.25, 0.25, 0.25], ["Cu", "4d", 0.75, 0.75, 0.75], ["Al", "4b", 0.5, 0.5, 0.5]], "relaxed_in": "r²SCAN", "starting_structure": "a calculated one from the Open Quantum Materials Database"}, "ground_state": {"method": "r²SCAN", "program": "our DFT code", "energy_above_hull_meV_per_atom": 85, "magnetic_order": "none"}, "notes_on_the_results": {"notes": ["Within 1.5 eV of the Fermi level the density of states, per eV and atom and averaged over about 0.1 eV, is highest (1.17) at +0.85 eV. It stays above half of that from +0.58 to +1.38 eV. Within 1.5 eV of the Fermi level it is lowest (0.21) at −0.65 eV."]}, "run_times": {"this_property": ["Our DFT code, r²SCAN single point with density of states (4 atoms, 10×10×10 k-mesh, 19×19×19 k-mesh for the density of states): 28 s on 4 vCPUs (Intel Xeon)."]}}